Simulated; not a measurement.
{"formula": "Cu2ScCrO4", "space_group": "P-3m1", "property": "orbital make-up of the electronic states", "method": {"name": "r²SCAN+U (U = 1 eV on Cr), with Löwdin's projections of the states", "program": "our DFT code", "known_error": "In our tests on eleven compounds of Cr to Ni, VASP's U, which acts on other orbitals than our DFT code's, gave the d states 1 to 9 points more of the valence edge, in one made the lowest empty state another band's, and moved the d states' centre up by up to 0.4 eV and the anion's p down by up to 0.6 in the five where those were compared, while another choice of orbitals often changes a share by 10 to 60% of itself."}, "notes": ["Our DFT code projects the states on free atoms' orbitals, made orthogonal by Löwdin's method, and our own script averages over energy, so counts and shares are approximate.", "A shell's centre is the mean energy of the middle 80% of its filled states, over all its element's atoms, and its marks are the means around their 10% and 90% points. Its count includes its share of the bonds, so a formally empty shell has one too.", "What a shell has below the lowest energy that is counted, as in the 2s bands of N, O and F, is left out, so its count can be short.", "Energies are from the valence-band top, and states are counted down to −12 eV. A shell may have gaps between its marks, so its centre is a mean and needn't be a level. Weight in a distant band can pull a mark far out, and the centre too.", "The U lowers the filled states of the shell that it acts on and raises the empty ones, so these figures depend on its size.", "The shares of the highest filled and the lowest empty state are means over any states that are degenerate with them. Those within 0.3 eV can differ, since a flatter band nearby can outweigh that state.", "The rest of the states lies in shells that aren't named, such as most elements' outer s, or in no orbital, as between the atoms. Most metals' empty p shells aren't projected on, so their neighbours' counts and shares take in part of that weight.", "The d shell of Sc is wide enough to take in part of the neighbours' states, so its weight in the filled states can be too high.", "The remaining notes are on the crystal's structure and ground state.", "r²SCAN binds monovalent Cu in oxides too weakly against divalent Cu and the metal, by about 0.1 eV for each Cu atom in our test against measurement. So it makes Cu₂O unstable against CuO and Cu, though the real one is stable.", "In our tests on oxides, the gap in r²SCAN with a U missed measured ones by 0.5 eV on average, and was about as often too wide as too narrow.", "r²SCAN+U can choose the wrong magnetic order, or give one to a crystal that really has none."], "caution": "The crystal's structure or ground state is in some doubt; see the notes after the results.", "values": {"filled_shells": {"Cu 3d": {"electrons_per_atom": 9.6, "centre_eV": -1.43, "lower_mark_eV": -3.5, "upper_mark_eV": -0.6}, "Sc 3d": {"electrons_per_atom": 1.2, "centre_eV": -4.59, "lower_mark_eV": -6.1, "upper_mark_eV": -1.6}, "Cr 3d": {"electrons_per_atom": 4.1, "centre_eV": -2.91, "lower_mark_eV": -6.2, "upper_mark_eV": -1.1}, "O 2p": {"electrons_per_atom": 5.1, "centre_eV": -4.54, "lower_mark_eV": -6.3, "upper_mark_eV": -2.1}}, "shares_within_0.3_eV_of_the_valence_band_top_percent": {"Cu 3d": 71, "O 2p": 13, "Cr 3d": 3, "Sc 3d": 1, "the rest": 13}, "shares_within_0.3_eV_of_the_conduction_band_bottom_percent": {"Cr 3d": 56, "O 2p": 9, "Cu 3d": 6, "Sc 3d": 4, "the rest": 25}, "shares_of_the_highest_filled_state_percent": {"Cu 3d": 67, "O 2p": 14, "Cr 3d": 6, "the rest": 13}, "shares_of_the_lowest_empty_state_percent": {"Cr 3d": 53, "Cu 3d": 7, "Sc 3d": 6, "O 2p": 5, "the rest": 28}, "other_spins_edge_below_the_valence_band_top_eV": 0.08, "other_spins_edge_above_the_conduction_band_bottom_eV": 0.53, "top_and_bottom_have_opposite_spins": false}, "structure": {"cell": {"a": 3.106, "c": 11.336}, "sites": [["Cu", "2d", "1/3", "2/3", 0.255], ["Sc", "1a", 0, 0, 0], ["Cr", "1b", 0, 0, 0.5], ["O", "2d", "1/3", "2/3", 0.0938], ["O", "2d", "1/3", "2/3", 0.4162]], "relaxed_in": "r²SCAN+U (U = 1 eV on Cr)", "starting_structure": "a calculated one from the Open Quantum Materials Database"}, "ground_state": {"method": "r²SCAN+U", "program": "our DFT code", "energy_above_hull_meV_per_atom": 32, "magnetic_order": "ferromagnetic", "kind_of_order_is_decided_in_this_method": false}, "notes_on_the_results": {"notes": ["The remaining notes are on the crystal's structure and ground state.", "The magnetic order is undecided, since the lowest states are too close to rank with confidence.", "The gap depends on the order: in r²SCAN+U and on the same k-points, another state, with opposed spins and no net moment, has a gap that is 0.06 eV wider."]}, "run_times": {"this_property": ["Our DFT code, r²SCAN+U single point with density of states (8 atoms, 243 k-points, 2,205-point k-mesh for the density of states, spin-polarised): 19 s on 16 vCPUs (AMD EPYC)."]}}